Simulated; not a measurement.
{"formula": "Ra3Mn2RuO9", "space_group": "R3m", "property": "Bader charges", "method": {"name": "r²SCAN+U (U = 1.7 eV on Mn), with Bader's analysis of the density", "program": "our DFT code", "known_error": "In our tests on over 100 crystals, our DFT code's and VASP's mean charges of an element differed by 0.01 e in the median, and by about 0.3 e at most, in perchlorates, where our DFT code's match a calculation with all the electrons."}, "notes": ["Sites are numbered by element in the order of the structure's list, and are given only where an element's atoms differ by 0.05 e or more.", "A Bader charge is not an oxidation state: in a salt it's usually smaller, and in an alloy it also counts how the atoms share the space.", "Our own script averages the atoms' charges, and gives any maximum of the density on a bond between two like atoms of a non-metal or metalloid to those atoms.", "The values leave out spin–orbit coupling.", "The remaining notes are on the crystal's structure and ground state.", "Nearly all the compounds of Ra from which the hull is built are copies of like elements' compounds, so a missing competing phase is likelier than usual.", "The magnetic orders were compared without spin–orbit coupling, which is strong on Ru, and can change which is lowest.", "r²SCAN+U can choose the wrong magnetic order, or give one to a crystal that really has none."], "caution": "The crystal's structure or ground state is in some doubt; see the notes after the results.", "structure": {"cell": {"a": 5.834, "c": 21.452}, "sites": [["Ra", "3a", 0, 0, 0], ["Ra", "3a", 0, 0, 0.2175], ["Ra", "3a", 0, 0, 0.4363], ["Mn", "3a", 0, 0, 0.72], ["Mn", "3a", 0, 0, 0.8365], ["Ru", "3a", 0, 0, 0.6005], ["O", "9b", 0.143, 0.857, 0.7774], ["O", "9b", 0.1709, 0.8291, 0.5506], ["O", "9b", 0.1869, 0.8131, 0.3294]], "relaxed_in": "r²SCAN+U (U = 1.7 eV on Mn)", "starting_structure": "a guess, made by putting other elements into another crystal's structure, with its cell estimated from like compounds, by learned potentials and a fit to DFT's volumes"}, "values": {"mean_charges_e": {"Ra": 1.66, "Mn": 1.92, "Ru": 1.78, "O": -1.18}, "charges_of_unlike_sites_e": {"Mn1": 1.9, "Mn2": 1.95, "O1": -1.17, "O2": -1.22, "O3": -1.15}, "mean_basin_volumes_Å3": {"Ra": 24.9, "Mn": 6.7, "Ru": 10.6, "O": 12.5}}, "ground_state": {"method": "r²SCAN+U", "program": "our DFT code", "energy_above_hull_meV_per_atom": 26, "magnetic_order": "antiferromagnetic", "kind_of_order_is_decided_in_this_method": false}, "notes_on_the_results": {"notes": ["The remaining notes are on the crystal's structure and ground state.", "The magnetic order is in doubt, since the runs that ranked the orders may have filled the orbitals differently.", "In its magnetic order, a distortion strains the crystal by up to 0.7% and shifts atoms by up to 0.03 Å, which is averaged out in the structure that is given.", "The crystal has moments on Ru, which has no U, and in our tests on such compounds the gap in r²SCAN+U was typically a third of HSE06's."]}, "run_times": {"this_property": ["Our DFT code, r²SCAN+U single point with Bader charges (30 atoms, 96 k-points, spin-polarised): 3.7 min on 16 vCPUs (Intel Xeon)."]}}